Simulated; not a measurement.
{"formula": "Au5Zn2Al2", "space_group": "C2/m", "property": "Bader charges", "method": {"name": "r²SCAN, with Bader's analysis of the density", "program": "our DFT code", "known_error": "In our tests on over 100 crystals, our DFT code's and VASP's mean charges of an element differed by 0.01 e in the median, and by about 0.3 e at most, in perchlorates, where our DFT code's match a calculation with all the electrons."}, "notes": ["Sites are numbered by element in the order of the structure's list, and are given only where an element's atoms differ by 0.05 e or more.", "A Bader charge is not an oxidation state: in a salt it's usually smaller, and in an alloy it also counts how the atoms share the space.", "Our own script averages the atoms' charges, and gives any maximum of the density on a bond between two like atoms of a non-metal or metalloid to those atoms.", "Electrons between the atoms, as in an electride, count as an atom's unless the density has a maximum there.", "The values leave out spin–orbit coupling."], "values": {"mean_charges_e": {"Au": -1.0, "Zn": 0.6, "Al": 1.91}, "charges_of_unlike_sites_e": {"Au1": -0.88, "Au2": -1.16, "Au3": -0.91}, "mean_basin_volumes_Å3": {"Au": 22.9, "Zn": 11.2, "Al": 6.6}}, "structure": {"cell": {"a": 13.253, "b": 4.38, "c": 5.396, "beta": 106.33}, "sites": [["Au", "2a", 0, 0, 0], ["Au", "4i", 0.1938, 0, 0.7913], ["Au", "4i", 0.401, 0, 0.5848], ["Zn", "4i", 0.4037, 0, 0.0953], ["Al", "4i", 0.1974, 0, 0.2984]], "relaxed_in": "r²SCAN", "starting_structure": "a calculated one from the Alexandria database"}, "ground_state": {"method": "r²SCAN", "program": "our DFT code", "energy_above_hull_meV_per_atom": 46, "magnetic_order": "none"}, "run_times": {"this_property": ["Our DFT code, r²SCAN single point with Bader charges (9 atoms, 588 k-points): 16 s on 16 vCPUs (Intel Xeon)."]}}